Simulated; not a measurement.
{"formula": "SrPdIn2", "space_group": "Cmcm", "property": "orbital make-up of the electronic states", "method": {"name": "r²SCAN, with Löwdin's projections of the states", "program": "our DFT code", "known_error": "In our tests on 61 crystals, our DFT code and VASP agreed within 0.05 eV on a centre and 1 point on a share nine times in ten, but another choice of orbitals often changes a share by 10 to 60% of itself, and typically moves a centre by 0.1 eV, or by 0.3 for an early metal's d and 0.7 for a metal's p."}, "notes": ["Our DFT code projects the states on free atoms' orbitals, made orthogonal by Löwdin's method, and our own script averages over energy, so counts and shares are approximate.", "A shell's centre is the mean energy of the middle 80% of its filled states, over all its element's atoms, and its marks are the means around their 10% and 90% points. Its count includes its share of the bonds, so a formally empty shell has one too.", "Energies are from the Fermi level, and states are counted down to −12 eV, or −17 for In 5s and In 5p. A shell may have gaps between its marks, so its centre is a mean and needn't be a level. Weight in a distant band can pull a mark far out, and the centre too.", "Densities of states are of both spins, and are converged to about 5%, except beside narrow peaks and in dips. Those at the Fermi level are averaged over about 0.1 eV, so beside a steep edge they take in its tail.", "The rest of the states lies in shells that aren't named, such as most elements' outer s, or in no orbital, as between the atoms. Most metals' empty p shells aren't projected on, so their neighbours' counts and shares take in part of that weight.", "The empty d shell of Sr is projected on for the shares, and not for the counts.", "The d shell of Sr is wide enough to take in part of the neighbours' states, so its weight at the Fermi level can be too high.", "These states are calculated without spin–orbit coupling, which would split In 5p."], "structure": {"cell": {"a": 4.532, "b": 10.999, "c": 7.931}, "sites": [["Sr", "4c", 0, 0.0592, 0.25], ["Pd", "4c", 0, 0.7801, 0.25], ["In", "8f", 0, 0.3462, 0.0548]], "relaxed_in": "r²SCAN", "starting_structure": "a calculated one from the Materials Project"}, "values": {"filled_shells": {"Pd 4d": {"electrons_per_atom": 9.4, "centre_eV": -3.17, "lower_mark_eV": -4.2, "upper_mark_eV": -2.1}, "In 5s": {"electrons_per_atom": 1.3, "centre_eV": -5.6, "lower_mark_eV": -7.8, "upper_mark_eV": -1.6}, "In 5p": {"electrons_per_atom": 2.3, "centre_eV": -2.48, "lower_mark_eV": -6.0, "upper_mark_eV": -0.4}}, "states_at_the_fermi_level_per_eV_per_atom": 0.4, "mean_states_per_eV_per_atom_in_ranges_from_the_fermi_level": {"−1.5 to 0 eV": 0.44, "−0.3 to 0 eV": 0.38, "0 to 0.3 eV": 0.42, "0 to 1.5 eV": 0.37}, "shares_at_the_fermi_level_percent": {"In 5p": 54, "Sr 4d": 20, "Pd 4d": 10, "In 5s": 8, "the rest": 8}, "states_at_the_fermi_level_per_eV_per_atom_of_its_element": {"Sr 4d": 0.32, "Pd 4d": 0.16, "In 5s": 0.064, "In 5p": 0.43}}, "ground_state": {"method": "r²SCAN", "program": "our DFT code", "energy_above_hull_meV_per_atom": 0, "magnetic_order": "none"}, "notes_on_the_results": {"notes": ["Within 1.5 eV of the Fermi level the density of states, per eV and atom and averaged over about 0.1 eV, is highest (0.60) at −1.05 eV. Within 1.5 eV of the Fermi level it is lowest (0.30) at +1.05 eV."]}, "run_times": {"this_property": ["Our DFT code, r²SCAN single point with density of states, 2 runs (8 atoms, 405 k-points, 2,304-point k-mesh for the density of states): 26 to 29 s each on 16 vCPUs (AMD EPYC).", "Of these, the runs added for the analysis of the shells used 6.9 vCPU-minutes.", "Of these, the runs added for the analysis of the Fermi level used 7.7 vCPU-minutes."]}}